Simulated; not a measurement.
{"formula": "Cu3PSe3S", "space_group": "Cm", "property": "large polarons", "method": {"name": "r²SCAN, by Fröhlich's model and Feynman's solution of it, from the band masses, the Born charges and the vibrations at Γ", "program": "dft", "known_error": "In our tests on six simple semiconductors and halides, the electrons' coupling lay within 20% of the value that follows from measurements in five (listed by Devreese, arXiv:cond-mat/0004497) and was half of it in CuCl (whose measured phonon we took from memory), and holes, edges of d or f bands and compounds of Pb, Bi or Po weren't tested."}, "notes": ["Spin–orbit coupling is left out. Where an edge is made of the levels of Se, other than s levels, it can change that carrier's mass severalfold, and the other values change with the mass.", "Masses are in electron masses, at the polar phonons' energy from each band edge, and α is the Fröhlich coupling. The model leaves out short-range forces, which can trap a carrier whatever its α.", "Here k is in the reciprocal vectors of the cell that is given.", "The remaining notes are on the crystal's structure and ground state.", "r²SCAN puts Cu's and Ag's filled d levels too high, so such a compound's gap is typically 0.6 to 1.1 eV too narrow, and can close."], "caution": "Some of these results are doubtful; see the notes after them.", "values": {"electron_frohlich_coupling": 0.131, "electron_polaron_binding_meV": 3.9, "electron_polaron_mass_m_e": 0.4, "hole_frohlich_coupling": 0.158, "hole_polaron_binding_meV": 4.6, "hole_polaron_mass_m_e": 0.48, "mean_longitudinal_polar_phonon_meV": 29}, "structure": {"cell": {"a": 7.631, "b": 7.695, "c": 6.525, "beta": 125.22}, "sites": [["Cu", "2a", 0, 0, 0], ["Cu", "4b", 0.0212, 0.2647, 0.5258], ["P", "2a", 0.5214, 0, 0.0083], ["Se", "2a", 0.1549, 0, 0.7592], ["Se", "4b", 0.1386, 0.2603, 0.2569], ["S", "2a", 0.6314, 0, 0.7751]], "relaxed_in": "r²SCAN", "starting_structure": "a calculated one from the Open Quantum Materials Database"}, "ground_state": {"method": "r²SCAN", "program": "dft", "energy_above_hull_meV_per_atom": 11, "magnetic_order": "none"}, "notes_on_the_results": {"notes": ["ε∞ is 12.65 and ε₀ is 14.3, and 1/ε∞ − 1/ε₀, as a mean over directions, is 0.00935. The longitudinal polar modes that screen most lie between 13 and 52 meV. One mean stands for them only roughly.", "Electrons, at the zone-boundary point k = (0, 1, 0): the conductivity mass is 0.39, and α uses ⟨√m⟩² = 0.39. Summed over the polar modes, α is 0.13, and with a mean phonon of 29 meV the length √(ħ/2mω) is 18.2 Å. The polaron is bound by 3.9 meV, and its mass is 0.40. Another valley at Γ, 0.09 eV further from the gap, is left out.", "Holes, at Γ: the conductivity mass is 0.46, and α uses ⟨√m⟩² = 0.58. Summed over the polar modes, α is 0.16, and with a mean phonon of 29 meV the length √(ħ/2mω) is 15.1 Å. The polaron is bound by 4.6 meV, and its mass is 0.48. With the band's anisotropy, the coupling adds to the polaron's mass, to first order, as α = 0.25 would in a round band. By direction and band, the masses run from about 0.095 to 2.7 or more, so one mass stands for them only roughly.", "Each band within 0.12 eV of an edge is calculated out to 0.4 Å⁻¹ from it, and interpolated smoothly between the calculated directions. The conductivity mass is from the carriers' mean squared speed in those bands, by Boltzmann's weights. Their kT is set to two fifths of the phonons' energy, so that a parabolic band's current would be carried at that energy.", "For the coupling and the range of masses, a band is taken as a parabola in each direction, which understates α and the polaron's mass where it flattens further out. Where it doesn't reach the phonons' energy, the parabola is fitted where it comes nearest to that, and is rough. In the coupling, a split-off band counts by its Boltzmann factor at 300 K, or is left out if it's over 0.04 eV away and flat in some direction. A polaron's mass is the conductivity mass times the factor that Feynman's whole solution gives for the ellipsoid that best fits its band.", "With so narrow a calculated gap, ε∞ and a light band's mass can be far off, and the polarons' values with them.", "The remaining notes are on the crystal's structure and ground state.", "The crystal lies 11 meV per atom above another structure of this formula, one from our own calculations in space group Pmn2_1."]}, "run_times": {"this_property": ["r²SCAN DFPT Γ-point phonons, permittivity and Born charges with their ground state (8 atoms, 245 k-points, 2,400-point k-mesh for the field's response in a reduced basis): 26 min on 16 vCPUs (AMD EPYC).", "r²SCAN single point with band energies, 7 runs (8 atoms, 128 k-points): from 17 s (bands at 15 k-points) to 73 s (bands at 98 k-points) on 4 vCPUs, summing to 4.6 min.", "Together these used 7.3 vCPU-hours."]}}